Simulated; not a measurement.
{"formula": "LiSnO(AsO4)", "space_group": "C2/c", "property": "relaxed structure and formation energy", "method": {"name": "r²SCAN", "program": "dft", "known_error": "On oxides and halides in our tests, it missed measured formation enthalpies by 0.07 eV per atom and volumes by 1% on average. Its competing phases and elements may have used any of our builds. Put on one zero, their energies agreed within 0.13 meV per atom in nine of ten, but about one magnetic run in fifty ended in another state."}, "notes": ["A learned potential took the relaxation's first steps, and DFT finished it. No distortion of lower symmetry was looked for, except any that an order of spins or orbitals brings, so the crystal may be unstable against one.", "The values with spin–orbit coupling rest on a further run, with no atom moved. All the others leave it out.", "The hull is built from a list of measured and predicted phases of these elements, in the same method. Most of those were relaxed by a learned potential and then loosely by DFT, which in a few left the potential's cell as it was.", "A label such as O1 counts that element's sites, in the structure's order.", "Our list of phases has no other structure of this formula, so none was compared.", "The gap in r²SCAN is typically 20 to 30% too narrow, by our tests."], "structure": {"cell": {"a": 7.62, "b": 8.255, "c": 7.337, "beta": 118.51}, "sites": [["Li", "4e", 0, 0.3098, 0.25], ["Sn", "4a", 0, 0, 0], ["As", "4e", 0, 0.6367, 0.25], ["O", "4e", 0, 0.0834, 0.25], ["O", "8f", 0.0039, 0.2496, 0.5612], ["O", "8f", 0.1879, 0.5002, 0.8483]], "relaxed_in": "r²SCAN", "before_relaxation": {"source": "a calculated one from the Alexandria database", "space_group": "C2/c", "cell": {"a": 7.718, "b": 8.43, "c": 7.414, "beta": 118.25}, "sites": [["Li", "4e", 0, 0.3114, 0.25], ["Sn", "4a", 0, 0, 0], ["As", "4e", 0, 0.6386, 0.25], ["O", "4e", 0, 0.0846, 0.25], ["O", "8f", 0.0073, 0.2484, 0.5607], ["O", "8f", 0.1873, 0.4992, 0.8505]]}}, "values": {"formation_energy_eV_per_atom": -1.76, "energy_above_hull_meV_per_atom": 13, "cohesive_energy_eV_per_atom": 4.5, "band_gap_eV": 2.95, "gap_is_direct": false, "least_direct_gap_eV": 3.1, "density_g_per_cm3": 4.6, "volume_Å3_per_atom": 12.67, "magnetic_order": "none", "formation_energy_with_spin_orbit_eV_per_atom": -1.757, "band_gap_with_spin_orbit_eV": 2.96, "least_direct_gap_with_spin_orbit_eV": 3.11, "dimensions_of_bonding": 3, "is_polar": false, "nearest_neighbours_Å": {"As–O": 1.69, "Li–O": 1.87, "Sn–O": 1.96}, "neighbours": {"Li": "5 O (1 at 1.87, 2 at 2.01 and 2 at 2.32 Å)", "Sn": "6 O (2 at 1.96, 2 at 2.09 and 2 at 2.11 Å) [SnO₆ octahedron, angles 81 to 99°]", "As": "4 O at 1.69 Å [AsO₄ tetrahedron, angles 96 to 112°]", "O1": "1 Li at 1.87 Å and 2 Sn at 1.96 Å", "O2": "1 As at 1.69 Å, 1 Sn at 2.11 Å and 1 Li at 2.32 Å", "O3": "1 As at 1.69 Å, 1 Li at 2.01 Å and 1 Sn at 2.09 Å"}, "shortest_distances_of_other_pairs_Å": {"Li–Sn": 3.15, "Sn–Sn": 3.67, "Li–Li": 3.95}, "lowest_mixture_of_other_formulas": [{"formula": "LiAsO3", "space_group": "R-3", "share_of_atoms": 0.625, "formation_energy_eV_per_atom": -1.716, "structure_is_from": "the Materials Project"}, {"formula": "SnO2", "space_group": "P4_2/mnm", "share_of_atoms": 0.375, "formation_energy_eV_per_atom": -1.869, "structure_is_from": "the Materials Project"}], "energy_above_that_mixture_meV_per_atom": 13}, "notes_on_the_results": {"notes": ["Through its 5 O, Li shares edges with 2 Sn and 1 As, and corners with 2 Sn and 2 As. Through its 6 O, Sn shares edges with 2 Li, and corners with 2 Li, 2 Sn (Sn–O–Sn 139°) and 4 As. Through its 4 O, As shares an edge with 1 Li, and corners with 2 Li and 4 Sn.", "The formation energy is relative to bcc Li, grey Sn, black As (not its usual form) and O₂ molecules.", "No moments survive from a start with parallel spins.", "The band gap is indirect, from the zone-boundary point k = (0.5, 0.5, 0) to Γ. The least direct gap lies at Γ. Here k is in the reciprocal axes of the conventional cell."]}, "run_times": {"relaxation_and_ground_state": ["The learned potential PET-MAD, first guess at the structure, which DFT may not use (16 atoms): 11 s on 4 vCPUs (Intel Xeon).", "r²SCAN single point, 2 runs (16 atoms): 9 s (32 k-points) and 14 s (45 k-points, spin-polarised) on 4 vCPUs (Intel Xeon).", "r²SCAN single point (16 atoms, 180 k-points): 8 s on 16 vCPUs (Intel Xeon).", "r²SCAN relaxation (16 atoms, 45 k-points, 5 steps): 5 s on 16 vCPUs (Intel Xeon).", "r²SCAN single point with band energies (16 atoms, 45 k-points, bands at 105 k-points): 10 s on 16 vCPUs (Intel Xeon).", "r²SCAN single point with band energies (16 atoms, 45 k-points, bands at 30 k-points): 19 s on 4 vCPUs (Intel Xeon).", "r²SCAN+SOC single point with band energies (16 atoms, 32 k-points, bands at 12 k-points): 12 s on 16 vCPUs (Intel Xeon).", "Together these used 13 vCPU-minutes."]}}